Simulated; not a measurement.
{"formula": "MgNbRuAl", "space_group": "F-43m", "property": "band gap under pressure", "method": {"name": "r²SCAN, from cells of slightly less and more volume with the shape and atoms relaxed, at 0 K", "program": "dft", "known_error": "In our tests of r²SCAN on nine mostly stiff crystals without moments, the gap's dE/d ln V was on average 1.0 eV from the measured one and its dE/dP 7 meV per GPa, though a soft crystal's error per GPa can be many times that."}, "notes": ["The remaining notes are on the crystal's structure and ground state.", "In an intermetallic compound, boride, carbide or silicide of a transition metal, the gap in r²SCAN can be too wide as well as too narrow."], "caution": "Some of these results are doubtful; see the notes after them.", "values": {"gap_slope_with_pressure_meV_per_GPa": -5.9, "gap_slope_with_log_volume_eV": 0.96, "least_direct_gap_slope_with_log_volume_eV": 1.13, "hydrostatic_bulk_modulus_GPa": 164}, "structure": {"cell": {"a": 6.279}, "sites": [["Mg", "4a", 0, 0, 0], ["Nb", "4c", 0.25, 0.25, 0.25], ["Ru", "4b", 0.5, 0.5, 0.5], ["Al", "4d", 0.75, 0.75, 0.75]], "relaxed_in": "r²SCAN", "starting_structure": "a calculated one from the Open Quantum Materials Database"}, "ground_state": {"method": "r²SCAN", "program": "dft", "energy_above_hull_meV_per_atom": 103, "band_gap_eV": 0.51, "magnetic_order": "none"}, "notes_on_the_results": {"notes": ["With 2% less and more volume (steps of 0.02 in ln V), and the shape and atoms relaxed, the pressure changes by +3.43 and −3.15 GPa, which is a bulk modulus of 164 GPa.", "The r²SCAN gap changes by −23 meV when squeezed and by +15 meV when stretched, so dE/d ln V is 0.96 eV and dE/dP is −5.9 meV per GPa. The two sides differ, so that slope is rough.", "The least direct gap changes by −24 meV when squeezed and by +21 meV when stretched, so its dE/d ln V is 1.13 eV and its dE/dP is −6.9 meV per GPa.", "A slope of under 1 eV in the volume is within the method's error, so even its sign is unsure."]}, "run_times": {"this_property": ["r²SCAN relaxation in a fixed cell, 3 runs (4 atoms, 9×9×9 k-mesh, 1 step): 7 s each on 4 vCPUs (Intel Xeon), summing to 21 s.", "r²SCAN single point with band energies, 3 runs (4 atoms, 7×7×7 k-mesh, bands at 34 k-points): 6 s each on 4 vCPUs (AMD EPYC), summing to 18 s.", "Together these used 2.6 vCPU-minutes."]}}